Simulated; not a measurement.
{"formula": "ScSbTe3", "space_group": "Pnma", "property": "point defect", "of": {"defect": "interstitial Sb"}, "method": {"name": "HSE06 supercell at one k-point, with the atoms held where r²SCAN+rVV10 left them after a search in PBEsol, and corrected for its size", "program": "VASP 6.6.1, with our DFT code for the band gap and the permittivities, and pydefect 0.10.1 for the correction", "known_error": "This sort of defect wasn't checked systematically, but donors' levels deeper than 0.1 eV were 0.3 eV from measured ones on average, and anion vacancies' 0.5 eV."}, "notes": ["Charges from +3 to +1 were calculated, in a supercell of 60 atoms whose images lie 10.5 Å apart. There, at one mean-value k-point, away from Γ, VASP relaxed 13 defect structures with PBEsol, and then, with r²SCAN+rVV10, the best at each charge that the defect held. A relaxation stops, often at its first step in the second functional, once it is predicted to gain under 4 meV more in the first or 8 meV in the second, and that gain is counted. One that runs out of steps may have up to 50 meV left. The size correction (after Kumagai and Oba) uses a static permittivity of 19 to 35 by axis.", "Only its likeliest places were calculated, so a lower one may have been missed. Only the nearest neighbours are listed, so longer bonds may be left out.", "The remaining notes are on the crystal's structure and ground state.", "Without spin–orbit coupling, a narrow gap in r²SCAN+rVV10 of a compound of Sb, Te, Hg or Tl can be too wide as well as too narrow.", "With spin–orbit coupling a gap in r²SCAN+rVV10 is usually too narrow, so it needn't be nearer the real one than the gap without."], "caution": "The crystal's structure or ground state is in some doubt; see the notes after the results.", "values": {"host_band_gap_eV": 1.15, "stable_charges": null, "transition_levels": [{"charges": "+3/+1", "above_valence_band_eV": null, "below_conduction_band_eV": null}, {"charges": "+1/0", "above_valence_band_eV": null, "below_conduction_band_eV": null}]}, "structure": {"cell": {"a": 10.54, "b": 4.187, "c": 14.708}, "sites": [["Sc", "4c", 0.1518, 0.25, 0.0357], ["Sb", "4c", 0.047, 0.25, 0.6447], ["Te", "4c", 0.1666, 0.25, 0.4688], ["Te", "4c", 0.2885, 0.25, 0.2102], ["Te", "4c", 0.4944, 0.25, 0.6212]], "relaxed_in": "r²SCAN+rVV10", "starting_structure": "a calculated one from the Alexandria database"}, "ground_state": {"method": "r²SCAN+rVV10", "program": "our DFT code", "energy_above_hull_meV_per_atom": 21, "magnetic_order": "none"}, "notes_on_the_results": {"notes": ["VASP then ran HSE06 on two of the defect's structures and on the perfect cell, with the atoms held. Those are the states that were stable in r²SCAN or might become so, and the hybrid hasn't tested any other charge. The valence-band top is the perfect cell's highest level, moved by r²SCAN's step from its k-point to the true top, and the gap of 1.2 eV is HSE06's by our DFT code. These values leave out spin–orbit coupling, which narrows the ground state's gap by 0.16 eV.", "The study in r²SCAN has these doubts. Whether a charge more negative than +2 is stable isn't known, since that turns on an energy that this method can't give. The hybrid ran only on its structures, so a level beside a charge of 0 isn't settled here either.", "As the Fermi level rises through the gap, the defect's charge seems to go from +3 to +1, then 0. (+3/+1) isn't settled: at a charge of +2, not every starting structure settled in the search for a distortion that traps its electron. Whatever that state's energy, the charges +3 and +1 cross 0.57 eV above the valence-band top and 0.58 eV below the conduction-band bottom. The charge of +1 may not be stable at all, since the state at a charge of +2 may lie lower. (+1/0) isn't settled: at a charge of 0, its electron might trap itself in so polar a crystal, and no distortion that would trap it was calculated. It isn't known whether the defect can turn negative.", "Counting from the valence-band top, the study from r²SCAN+rVV10's energies, in the same gap, has (+3/+1) unsettled at 0.49 eV; (+1/0) not settled. Not all of that study's levels are settled.", "At a charge of +3, it has 5 Te at 2.90 to 3.11 Å, 1 Sb at 3.24 Å and 1 Sc at 3.25 Å. At a charge of +1, it has 1 Sc at 2.86 Å, 5 Te at 2.97 to 3.22 Å and 1 Sb at 3.15 Å.", "The search stops at a charge of +3, though the defect has more electrons to lose. So a level may be missing where the Fermi level is low. Not every starting structure settled in the search for a distortion that traps an electron at a charge of +3, so a lower state at a charge of +2 may have been missed.", "The remaining notes are on the crystal's structure and ground state.", "The ground state's band edges weren't searched for again with spin–orbit coupling, so its gap with that may be too wide."]}, "run_times": {"this_property": ["Our DFT code, r²SCAN single point, 2 runs (20 atoms): 11 s (16 k-points) and 35 s (60 k-points) on 4 vCPUs.", "Our DFT code, r²SCAN single point with band energies, 2 runs (20 atoms, 48 k-points): 9 s (bands at 12 k-points) and 27 s (bands at 75 k-points) on 16 vCPUs (AMD EPYC).", "Our DFT code, r²SCAN single point with band energies (20 atoms, 32 k-points, bands at 4 k-points): 28 s on 4 vCPUs (Intel Xeon 6975P-C).", "Our DFT code, HSE06 single point with band energies (20 atoms, 24 k-points, bands at 5 k-points): 6.2 min on 32 vCPUs (AMD EPYC).", "Our DFT code, r²SCAN DFPT Γ-point phonons, permittivity and Born charges with their ground state (20 atoms, 48 k-points, 180-point k-mesh for the density and further k-points of its own for the field's response): 19 s on one H100 GPU.", "Our DFT code, r²SCAN DFPT Γ-point phonons with their ground state (20 atoms, 144 k-points): 6.0 min on 16 vCPUs (AMD EPYC).", "pydefect, finite-size charge corrections, 23 runs: 2 to 5 s each on 4 vCPUs, summing to 66 s.", "Its runs, timed or not, include those on the perfect crystal, and the semilocal search for the defect's structures."]}}